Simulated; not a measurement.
{"formula": "La2CuInS5", "space_group": "Pnma", "property": "electric field gradients and quadrupole couplings", "method": {"name": "r²SCAN", "program": "dft", "known_error": "In our tests on 74 crystals, 83 quadrupole couplings of various elements lay typically 10% from the measured ones, and within 25% four times in five, though small ones can be far off."}, "notes": ["The gradients are for atoms at rest. Vzz is the tensor's principal value of largest size. A coupling is the size of eQVzz/h, for the isotope's tabulated quadrupole moment Q (Stone, IAEA, INDC(NDS)-0833, 2021). A site's number counts its element's sites in the structure's order.", "Spin–orbit coupling is left out, which can move the gradients at and beside In. In our tests it moved some heavy elements' by next to nothing, and Bi's in Bi₂Se₃ by over half.", "The remaining notes are on the crystal's structure and ground state.", "r²SCAN puts Cu's and Ag's filled d levels too high, so such a compound's gap is typically 0.6 to 1.1 eV too narrow, and can close."], "caution": "Some of these results are doubtful; see the notes after them.", "values": {"sites": {"La1": {"Vzz_1e21_V_per_m2": 4.18, "asymmetry": 0.9, "isotope": "139La", "quadrupole_coupling_size_MHz": 20.8, "highest_NQR_line_MHz": 4.07}, "La2": {"Vzz_1e21_V_per_m2": 7.47, "asymmetry": 0.16, "isotope": "139La", "quadrupole_coupling_size_MHz": 37.2, "highest_NQR_line_MHz": 7.95}, "Cu": {"Vzz_1e21_V_per_m2": 3.49, "asymmetry": 0.54, "Vzz_axis": "towards a neighbouring S", "isotope": "63Cu", "quadrupole_coupling_size_MHz": 18.6, "highest_NQR_line_MHz": 9.73}, "In": {"Vzz_1e21_V_per_m2": 4.02, "asymmetry": 0.31, "isotope": "115In", "quadrupole_coupling_size_MHz": 75.0, "highest_NQR_line_MHz": 12.4}, "S1": {"Vzz_1e21_V_per_m2": 2.89, "asymmetry": 0.14, "isotope": "33S", "quadrupole_coupling_size_MHz": 4.85, "highest_NQR_line_MHz": 2.43}, "S2": {"Vzz_1e21_V_per_m2": -5.01, "asymmetry": 0.74, "isotope": "33S", "quadrupole_coupling_size_MHz": 8.4, "highest_NQR_line_MHz": 4.57}, "S3": {"Vzz_1e21_V_per_m2": -5.24, "asymmetry": 0.45, "isotope": "33S", "quadrupole_coupling_size_MHz": 8.8, "highest_NQR_line_MHz": 4.55}, "S4": {"Vzz_1e21_V_per_m2": -4.79, "asymmetry": 0.67, "isotope": "33S", "quadrupole_coupling_size_MHz": 8.04, "highest_NQR_line_MHz": 4.31}, "S5": {"Vzz_1e21_V_per_m2": 1.53, "asymmetry": 0.34, "isotope": "33S", "quadrupole_coupling_size_MHz": 2.57, "highest_NQR_line_MHz": 1.31}}}, "structure": {"cell": {"a": 11.605, "b": 3.963, "c": 16.915}, "sites": [["La", "4c", 0.0194, 0.25, 0.1784], ["La", "4c", 0.364, 0.25, 0.0925], ["Cu", "4c", 0.4134, 0.25, 0.4986], ["In", "4c", 0.3052, 0.25, 0.8609], ["S", "4c", 0.0127, 0.25, 0.694], ["S", "4c", 0.1018, 0.25, 0.9278], ["S", "4c", 0.1132, 0.25, 0.4617], ["S", "4c", 0.2594, 0.25, 0.273], ["S", "4c", 0.3182, 0.25, 0.6154]], "relaxed_in": "r²SCAN", "starting_structure": "a calculated one from the Materials Project"}, "ground_state": {"method": "r²SCAN", "program": "dft", "energy_above_hull_meV_per_atom": 0, "magnetic_order": "none"}, "notes_on_the_results": {"notes": ["By Löwdin's projections, Cu's d orbitals hold 9.77 electrons, and dxy + dx²−y² − (dxz + dyz)/2 − dz² is −0.04, with z along the axis of Vzz. These counts move charge from anions to cations, so they compare only between sites with like neighbours, and to about 0.03 electron. A positive imbalance makes Vzz more positive, but uneven p orbitals, which aren't counted, often outweigh it.", "Where the asymmetry is near 1, Vzz's sign and axis say little."]}, "run_times": {"this_property": ["r²SCAN single point with electric field gradients (36 atoms, 60 k-points): 19 s on 16 vCPUs (AMD EPYC).", "r²SCAN single point (36 atoms, 60 k-points): 41 s on 16 vCPUs (AMD EPYC).", "Together these used 16 vCPU-minutes."]}}